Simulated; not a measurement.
{"formula": "Sc6AgGa3", "space_group": "P2_1/m", "property": "electric field gradients and quadrupole couplings", "method": {"name": "r²SCAN", "program": "dft", "known_error": "In our tests on 74 crystals, none a known magnet or with a U, 83 quadrupole couplings lay typically 10% from the measured ones, but small ones can be far off, and in four salts with nearly degenerate d orbitals Fe's Mössbauer splittings were mostly 1.6 to 3 times too large."}, "notes": ["The gradients are for atoms at rest. Vzz is the tensor's principal value of largest size. A coupling is the size of eQVzz/h, for the isotope's tabulated quadrupole moment Q (Stone, IAEA, INDC(NDS)-0833, 2021). A site's number counts its element's sites in the structure's order.", "The gradients are those of the magnetic state, whose order, uneven filling of the orbitals or slight distortion can give a site a gradient or an asymmetry that the structure's symmetry forbids. Where it makes a site's atoms differ, the largest is given. An NQR line leaves out the hyperfine field of that order, which would split it."], "caution": "Some of these results are doubtful; see the notes after them.", "structure": {"cell": {"a": 8.441, "b": 4.785, "c": 10.473, "beta": 108.2}, "sites": [["Sc", "2e", 0.0394, 0.25, 0.4116], ["Sc", "2e", 0.2469, 0.25, 0.9961], ["Sc", "2e", 0.3653, 0.25, 0.33], ["Sc", "2e", 0.3969, 0.25, 0.6198], ["Sc", "2e", 0.6653, 0.25, 0.1992], ["Sc", "2e", 0.8487, 0.25, 0.825], ["Ag", "2e", 0.5521, 0.25, 0.8943], ["Ga", "2e", 0.1247, 0.25, 0.7109], ["Ga", "2e", 0.7187, 0.25, 0.5299], ["Ga", "2e", 0.9711, 0.25, 0.1185]], "relaxed_in": "r²SCAN", "starting_structure": "a calculated one from the Alexandria database"}, "values": {"sites": {"Sc1": {"Vzz_1e21_V_per_m2": -0.7, "asymmetry": 0.79, "isotope": "45Sc", "quadrupole_coupling_size_MHz": 3.73, "highest_NQR_line_MHz": 0.746}, "Sc2": {"Vzz_1e21_V_per_m2": -1.09, "asymmetry": 0.09, "isotope": "45Sc", "quadrupole_coupling_size_MHz": 5.82, "highest_NQR_line_MHz": 1.25}, "Sc3": {"Vzz_1e21_V_per_m2": -2.08, "asymmetry": 0.09, "isotope": "45Sc", "quadrupole_coupling_size_MHz": 11.0, "highest_NQR_line_MHz": 2.36}, "Sc4": {"Vzz_1e21_V_per_m2": -1.31, "asymmetry": 0.54, "isotope": "45Sc", "quadrupole_coupling_size_MHz": 6.97, "highest_NQR_line_MHz": 1.45}, "Sc5": {"Vzz_1e21_V_per_m2": 1.2, "asymmetry": 0.16, "isotope": "45Sc", "quadrupole_coupling_size_MHz": 6.37, "highest_NQR_line_MHz": 1.36}, "Sc6": {"Vzz_1e21_V_per_m2": 1.51, "asymmetry": 0.9, "isotope": "45Sc", "quadrupole_coupling_size_MHz": 8.03, "highest_NQR_line_MHz": 1.57}, "Ag": {"Vzz_1e21_V_per_m2": -3.91, "asymmetry": 0.87}, "Ga1": {"Vzz_1e21_V_per_m2": 2.07, "asymmetry": 0.91, "Vzz_axis": "at 30° to its shortest bond (to Sc)", "isotope": "69Ga", "quadrupole_coupling_size_MHz": 8.57, "highest_NQR_line_MHz": 4.83}, "Ga2": {"Vzz_1e21_V_per_m2": 5.1, "asymmetry": 0.97, "Vzz_axis": "towards a neighbouring Sc", "isotope": "69Ga", "quadrupole_coupling_size_MHz": 21.1, "highest_NQR_line_MHz": 12.1}, "Ga3": {"Vzz_1e21_V_per_m2": -4.26, "asymmetry": 0.05, "Vzz_axis": "at 59° to its shortest bond (to Sc)", "isotope": "69Ga", "quadrupole_coupling_size_MHz": 17.6, "highest_NQR_line_MHz": 8.81}}}, "ground_state": {"method": "r²SCAN", "program": "dft", "energy_above_hull_meV_per_atom": 91, "magnetic_order": "ferromagnetic", "kind_of_order_is_decided_in_this_method": false}, "notes_on_the_results": {"notes": ["By Löwdin's projections, Ga1's p orbital along the axis of Vzz holds 0.89 electrons, and the two across it 0.92 each on average; Ga2's p orbital along the axis of Vzz holds 0.87 electrons, and the two across it 0.99 each on average; Ga3's p orbital along the axis of Vzz holds 1.04 electrons, and the two across it 0.83 each on average. These counts move charge from anions to cations, so they compare only between sites with like neighbours, and to about 0.03 electron. In our tests such counts followed large changes of a gradient, but not always those of about 10%.", "At Sc1, Sc2, Sc3, Sc4, Sc5, Sc6 and Ag, a coarser mesh of k-points may change the gradient by up to a quarter, or by 0.04 × 10²¹ V/m² where it is small.", "Where the asymmetry is near 1, Vzz's sign and axis say little.", "The remaining notes are on the crystal's structure and ground state.", "The magnetic order is undecided, since the lowest states are too close to rank with confidence. DFT often gives a metal weak moments that the real one lacks, so this one's may not be real."]}, "run_times": {"this_property": ["r²SCAN single point with electric field gradients, 2 runs (20 atoms, spin-polarised): 2.7 min (240 k-points) and 4.8 min (432 k-points) on 16 vCPUs (Intel Xeon).", "r²SCAN single point (20 atoms, 240 k-points, spin-polarised): 3.0 min on 16 vCPUs (Intel Xeon).", "Together these used 2.8 vCPU-hours."]}}